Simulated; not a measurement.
{"formula": "Ti5VC3", "space_group": "Cmmm", "property": "Bader charges", "method": {"name": "r²SCAN, with Bader's analysis of the density", "program": "our DFT code", "known_error": "In our tests on over 100 crystals, our DFT code's and VASP's mean charges of an element differed by 0.01 e in the median, and by about 0.3 e at most, in perchlorates, where our DFT code's match a calculation with all the electrons."}, "notes": ["Sites are numbered by element in the order of the structure's list, and are given only where an element's atoms differ by 0.05 e or more.", "A Bader charge is not an oxidation state: in a salt it's usually smaller, and in an alloy it also counts how the atoms share the space.", "Our own script averages the atoms' charges, and gives any maximum of the density on a bond between two like atoms of a non-metal or metalloid to those atoms.", "Electrons between the atoms, as in an electride, count as an atom's unless the density has a maximum there."], "caution": "The crystal's structure or ground state is in some doubt; see the notes after the results.", "values": {"mean_charges_e": {"Ti": 1.26, "V": 0.75, "C": -2.35}, "charges_of_unlike_sites_e": {"Ti1": 1.3, "Ti2": 1.28, "Ti3": 1.21, "Ti4": 1.26, "C1": -2.44, "C2": -2.28, "C3": -2.31, "C4": -2.38}, "mean_basin_volumes_Å3": {"Ti": 11.5, "V": 13.5, "C": 14.5}}, "structure": {"cell": {"a": 7.111, "b": 20.841, "c": 3.098}, "sites": [["Ti", "4g", 0.2973, 0, 0], ["Ti", "4j", 0, 0.0676, 0.5], ["Ti", "4j", 0, 0.2683, 0.5], ["Ti", "8p", 0.2023, 0.1649, 0], ["V", "4j", 0, 0.402, 0.5], ["C", "2a", 0, 0, 0], ["C", "2c", 0.5, 0, 0.5], ["C", "4i", 0, 0.3379, 0], ["C", "4j", 0, 0.168, 0.5]], "relaxed_in": "r²SCAN", "starting_structure": "a calculated one from the Alexandria database"}, "ground_state": {"method": "r²SCAN", "program": "our DFT code", "energy_above_hull_meV_per_atom": 56, "magnetic_order": "antiferromagnetic", "kind_of_order_is_decided_in_this_method": false}, "notes_on_the_results": {"notes": ["The remaining notes are on the crystal's structure and ground state.", "The magnetic order is undecided, since the lowest states are too close to rank with confidence. Only some starts reach its moments, and DFT often gives such a metal moments that the real one lacks, so this one's may not be real."]}, "run_times": {"this_property": ["Our DFT code, r²SCAN single point with Bader charges (36 atoms, 240 k-points, spin-polarised): 2.8 min on 16 vCPUs (AMD EPYC)."]}}